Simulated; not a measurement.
{"formula": "CaAg2Au", "space_group": "Cmcm", "property": "Mössbauer parameters", "of": {"nucleus": "197Au"}, "method": {"name": "r²SCAN", "program": "dft", "known_error": "Those of linear gold(I) were 11 to 38% too small, and those of square-planar gold(III) up to 1.9 mm/s off, most of all where the measured one is near zero."}, "notes": ["Spin–orbit coupling is left out, which can move the gradients at and beside Au. In our tests it moved some heavy elements' by next to nothing, and Bi's in Bi₂Se₃ by over half.", "The line was fitted to shifts from −1.47 to +2.45 mm/s, so one outside that range may be further off."], "structure": {"cell": {"a": 4.467, "b": 10.227, "c": 7.526}, "sites": [["Ca", "4c", 0, 0.0742, 0.25], ["Ag", "8f", 0, 0.3716, 0.0589], ["Au", "4c", 0, 0.7806, 0.25]], "relaxed_in": "r²SCAN", "starting_structure": "a calculated one from the Alexandria database"}, "values": {"sites": {"Au": {"isomer_shift_mm_per_s": null, "quadrupole_splitting_mm_per_s": 1.75, "Vzz_1e21_V_per_m2": 16.4, "asymmetry": 0.16, "Vzz_axis": "along b (towards a neighbouring Ca)"}}}, "ground_state": {"method": "r²SCAN", "program": "dft", "energy_above_hull_meV_per_atom": 43, "magnetic_order": "none"}, "notes_on_the_results": {"notes": ["The parameters are for atoms at rest. Velocities are for the γ ray of 77.3 keV. The splitting has the sign of eQVzz, for the ground level's tabulated quadrupole moment Q of +547 mb (Stone, IAEA, INDC(NDS)-0833, 2021).", "At Au the isomer shift comes out as +4.92 mm/s.", "By Löwdin's projections in the DFT code, Au's d orbitals hold 9.76 electrons, and dxy + dx²−y² − (dxz + dyz)/2 − dz² is +0.02, with z along the axis of Vzz. These counts move charge from anions to cations, so they compare only between sites with like neighbours, and to about 0.03 electron. A positive imbalance makes Vzz more positive, but uneven p orbitals, which aren't counted, often outweigh it.", "The isomer shift is against a source in Pt, from the density at the nucleus by a straight line that is fitted to the measured shifts of 12 sites. It misses those by nearly a fifth of their range, so the shift isn't given as a value."]}, "run_times": {"this_property": ["r²SCAN single point with electric field gradients (8 atoms, 2,240 k-points): 4.2 min on 4 vCPUs (Intel Xeon).", "r²SCAN single point with electric field gradients on a coarser k-mesh as a check (8 atoms, 1,344 k-points): 49 s on 4 vCPUs (Intel Xeon).", "r²SCAN single point (8 atoms, 540 k-points): 62 s on 4 vCPUs (Intel Xeon).", "Together these used 24 vCPU-minutes."]}}